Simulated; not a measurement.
{"step": "Al(CH3)3* → Al(CH3)2* + CH3*", "covered_by": "Al*, 12 in the cell, or 11.9 a nm²", "face": "Rh(111)", "about": "Part of a network of reactions for the thermal atomic layer deposition of Rh on itself. The slab was cut from the crystal at rev-vdW-DF2's lattice (a = 3.811 Å), and is 6.6 Å thick, with its lowest 50% of atoms held. In rev-vdW-DF2's tests of this slab with Cl, CO and an adatom, a finer k-mesh than the energies' moved an energy of adsorption by up to 0.01 eV (0.6%), a wider cell (where the site was the same) by 0.04 eV (2.1%), and more held layers by 0.06 eV (3.0%), where the percentages are of those energies' mean size. The clean slab has no moment in rev-vdW-DF2, but r²SCAN+rVV10 has a magnetic state that is 3 meV an atom lower, which isn't used.", "method": "Plane-wave PAW DFT in our DFT code. rev-vdW-DF2 made the structures and vibrations, from starts that learned potentials proposed, and r²SCAN+rVV10, optB88-vdW and RPBE are single points on those structures. optB88-vdW is close kin to rev-vdW-DF2, so their agreement shows little. RPBE has no dispersion, so it binds large fragments too weakly, to the slab and to each other. A star marks what is adsorbed. Energies are electronic, with no zero-point energy unless they say so. PET-MAD ran with D3 dispersion. The slab is Rh64, with its lowest 32 atoms held, in a cell of 1.01 nm² by 25 Å, with a dipole correction. Its k-mesh is 2×2 shifted for structures and 3×3 shifted for energies, which are extrapolated from a Gaussian smearing of 0.2 eV. Each energy had a search for lower electronic states. rev-vdW-DF2's also tested for a magnet, and the other methods have spin only where it found one. In a bond or a structure the slab's atoms are marked (s) and the layer's (l), and z is from the slab's highest atom under the layer alone. Atoms count as bonded within 1.22 times the sum of their covalent radii plus 0.1 Å, and hollows of different stacking aren't told apart. Wavenumbers are with the slab held still, so by the reduced mass the stretch of a bond to one of its atoms is too low, by up to about half where that atom is much the lighter. The layer is held still too, so the stretch of a heavy atom's bond to one of its light atoms can be several times too low. The layer serves as the surface. Its atoms stay near their places in the lowest arrangement found in which all touch the slab, and none of the slab's moves by over about 1.8 Å. Each energy is taken against that layer alone. Whatever the equation names is added to the whole layer. Whether such a layer would form, or last at a process's temperature, isn't tested here. Each reactant and product is at its lowest found, in a cell of its own with the whole layer.", "the_layer_alone_in_rev-vdW-DF2": {"copies_by_their_bonds": {"Al to 3 Rh": 12}, "contacts_of_bonding_length_between_copies": {"Al–Al": 27}}, "search": "The learned potential PET-MAD began 18 scans and 40 guesses with the bonds half made, and refined the lowest. DFT tried 4 of its lowest paths, and a lower one may exist. Moves between sites are taken to be faster than the step.", "known_errors": ["Against 15 barriers of small molecules on Ru, Rh, Ir and NiAl, derived from measurements (three are those of functionals that match molecular beams, one of them RPBE), the mean absolute error was 0.41 eV (46% of the mean size) in rev-vdW-DF2, 0.50 (55%) in r²SCAN+rVV10, 0.35 (39%) in optB88-vdW and 0.16 (18%) in RPBE. On average rev-vdW-DF2 put the 7 from the gas 0.56 eV (77%) too low, the 5 splittings on the surface 0.29 eV (31%) too low and the 3 recombinations 0.28 eV (22%) too high. In rev-vdW-DF2, 29 differences between them of over 0.2 eV (0.87 on average) were 58% off, and 86% had the right sign. So rev-vdW-DF2 missed our pass mark (0.2 eV and 25%, with differences under 50% off and 85% right in sign). RPBE met it. Trends between faces are barely tested. No measured case had a halogen, a precursor or a large ligand, or was on Mo or a silicide.", "In all 26 whole reactions that were checked against tabulated enthalpies (of metal halides, carbonyls and RuO₄), all four methods put the way from the gaseous precursor to the film too far uphill, by a mean 1.6 to 1.9 eV a molecule (47% to 57% of the mean size). Their spread doesn't show this error, and how it's shared among the steps is unknown.", "That check is of clean faces. Among spectators only two values were checked, water's binding among O on Ru and CO's barrier to burning among O on Rh (with 0.44 of a layer, against the measured 0.5), and the mean absolute error was 0.18 eV (20% of the mean size) in rev-vdW-DF2, 0.33 (37%) in r²SCAN+rVV10, 0.18 (21%) in optB88-vdW and 0.27 (30%) in RPBE. These are too few for a pass.", "A lower arrangement may exist. A fragment that is no step's reactant has seldom had such a start.", "Of 161 random states and tops on covered faces, a search twice as long from another seed found one lower by over 0.1 eV for 29 (18%), by 1.12 eV at most, and only a higher one for 25. It found one for 1 of the 2 that had none.", "In 14 random cases with no spin in the narrower cells, VASP's r²SCAN+rVV10 gave the saddles' heights over their two ends within 0.008 eV of this program's on average (1.0% of their mean size), and 0.04 eV at worst."], "outcome": "On the lowest proposed path DFT found no saddle, and its start relaxed straight to the products. The top is no stationary point: DFT relaxed it with its reacting coordinates held where PET-MAD's path was highest, and with springs on any other bond within the adsorbate that was about to part. Its distances from the slab were held too, as a first relaxation slid away from that point or was otherwise unsound.", "in_rev-vdW-DF2": {"apart": {"Al(CH3)3*": "Al to 2 Al"}, "along_the_path": {"top": {"eV_against_the_top_on_the_structures_mesh": 0.0, "parting_Al1–C10_Å": 2.52, "bonded": "Al to 3 Al; C to 1 Al"}, "after": {"eV_against_the_top_on_the_structures_mesh": -0.41, "parting_Al1–C10_Å": 4.72, "bonded": "Al to 2 Al; C to 1 Al"}}, "at_the_top": {"bonds_to_the_slab_Å": {"Al1–Al(l)": [2.82, 2.85, 3.08], "C10–Al(l)": [2.05]}, "own_bonds_Å": {"Al1–C2": 1.98, "Al1–C6": 1.98, "Al1–C10": 2.52}, "bader_charge_e": -0.64, "bader_charges_e": {"Al1": 1.59, "C2": -0.71, "C6": -0.71, "C10": -0.87}, "work_function_eV": {"the_layer_alone": 4.6, "with_it": 4.32}, "wavenumbers_cm-1": "38i 30i 37 71 83 96 117 142 158 196 213 229 411 501 550 584 601 622 648 662 712 1159 1165 1175 1381 1386 1389 1393 1394 1404 2883 2913 2916 2939 2986 2989 2998 3005 3008", "structure_Å": "Al1 0.00 0.00 4.27; C2 -0.90 -1.40 5.34; H3 -1.95 -1.13 5.50; H4 -0.89 -2.40 4.87; H5 -0.41 -1.48 6.33; C6 0.69 1.55 5.29; H7 -0.07 2.34 5.34; H8 1.59 2.00 4.85; H9 0.93 1.24 6.33; C10 2.15 -1.28 3.94; H11 2.42 -0.41 4.57; H12 1.57 -2.00 4.54; H13 3.12 -1.79 3.76; Al(l) -1.23 -1.01 1.91; Al(l) 0.23 1.50 1.90; Al(l) 1.73 -1.06 1.95"}}, "notes": ["Al(CH3)3* is bound differently on the clean face (Al to 3 Rh; C to 1 Rh (×2)), so the two faces' values are of unlike states.", "Al(CH3)3* is taken as it lands from the gas, with no full bond from its Al to the slab. A form with one may be much lower, and may be the one in which it lands on another face.", "Where a top lies below the reactants or the products, the barrier is only the rise to the higher of those.", "In RPBE the reactant lies above the free molecule at this structure, so barriers and rates from that state mean little there."], "doubts": ["Some of these results are doubtful; see the notes after them."], "notes_on_the_results": {"doubts": ["In rev-vdW-DF2 4 of 5 starts of Al(CH3)3* didn't stay as they were. The lowest of those became Al(CH3)* + 2 CH3*, 1.18 eV below the given state, which may be short-lived."]}, "run_times": ["a search for a fragment's layers with the learned potential PET-MAD (84 atoms): 578 s on 16 vCPUs (AMD EPYC).", "anneals by molecular dynamics, and relaxations with a learned potential, and not DFT (76 atoms): 73 s on one shared H100.", "relaxations with a learned potential, and not DFT (76 atoms): 1 s on one shared H100.", "rev-vdW-DF2 relaxation of a slab in our DFT code, 4 runs (76 atoms): 26 to 37 s each on 16 vCPUs (AMD EPYC).", "rev-vdW-DF2 single point on a slab in our DFT code, with a search for lower electronic states, 4 runs (76 to 89 atoms): 24 to 756 s each on 16 vCPUs (AMD EPYC, Intel Xeon).", "a search for a fragment's poses with the learned potential PET-MAD (89 atoms): 944 s on 16 vCPUs (Intel Xeon).", "a search for a step's saddles with the learned potential PET-MAD (89 atoms): 966 s on 16 vCPUs (AMD EPYC).", "rev-vdW-DF2 search for a saddle and its ends in our DFT code, with the learned potential PET-MAD choosing the steps, 2 runs (89 atoms): 807 to 3,206 s each on 16 vCPUs (AMD EPYC, Intel Xeon).", "r²SCAN+rVV10 single point on a slab in our DFT code, with a search for lower electronic states, 2 runs (76 to 89 atoms): 149 to 311 s each on 16 vCPUs (AMD EPYC, Intel Xeon).", "optB88-vdW single point on a slab in our DFT code, with a search for lower electronic states, 2 runs (76 to 89 atoms): 51 to 70 s each on 16 vCPUs (AMD EPYC, Intel Xeon).", "RPBE single point on a slab in our DFT code, with a search for lower electronic states, 2 runs (76 to 89 atoms): 44 to 63 s each on 16 vCPUs (AMD EPYC, Intel Xeon).", "rev-vdW-DF2 relaxation of a held top in our DFT code, with the learned potential PET-MAD choosing the steps (89 atoms): 81 s on 16 vCPUs (AMD EPYC).", "rev-vdW-DF2 force constants of an adsorbate by finite differences in our DFT code, 3 runs (89 atoms): 365 to 595 s each on 16 vCPUs (AMD EPYC, Intel Xeon)."]}